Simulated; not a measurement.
{"film": "amorphous In–Ga–Zn oxide (In:Ga:Zn = 5:1:6)", "defect": "one added H", "series": "Added H atoms in amorphous In–Ga–Zn oxide (In:Ga:Zn = 5:1:6), from site to site", "method": "Plane-wave PAW DFT in our DFT code, at the one k-point (¼, ¼, ¼) and at the film's own fixed lattice. r²SCAN found the structures, with the middle of a smooth cutoff at 330 eV in the searches and then at 540 eV. HSE06, DD-PBE0 and HISS are single points at those structures, at 510 eV. DD-PBE0 has 1/ε∞ = 0.256 of exact exchange, by the film's calculated ε∞, and HISS is a double range-separated hybrid. An even number of electrons was relaxed without spin, and then tested for a lower magnetic state in r²SCAN, but in the hybrids only at saddles with a narrow gap. \"HSE06, relaxed\" is no single point, but has each structure converged again in HSE06. At each charge DFT relaxed starting structures about the site, and for a full shell that stayed there a learned potential proposed more. The lowest form at the site was taken, which needn't be the lowest in the cell. Where hops were searched, it then settled, step by step, into any lower minimum that it reaches with its electrons kept, either over less than 0.2 eV or, if that minimum is no hop away, by a way no higher than its lowest hop. Values are for the settled form unless they say otherwise. H was searched throughout one sphere, of radius 3.5 Å about an O, so its forms lie at different places. At +1 it's a hydroxyl. At −1 it was searched as H⁻ on metal, and separately as a hydroxyl beside two electrons that metals trap within 4.2 Å of the H, and a level takes the lower of those in each method unless it says otherwise. That second search mostly began by drawing two metals together as the O between them made way. It had no learned potential, hops or settling, so how fast its form arises is unknown, and charge 0 wasn't started from it. A hop moves an O or H by over 1.5 Å to another site, or changes what an H is bonded to. It keeps any trapped electrons at every minimum and saddle on its way, and in r²SCAN has a barrier back of at least 0.15 eV. Its barrier is r²SCAN's highest saddle over the start, with no zero-point energy or correction for images. Where it has several, those within 0.1 eV of that one were tested too, and some lower ones, as where its prefactor is large. Its rate adds the waiting time over any of them that lengthens the wait by a quarter or more in some method. An untested one may still be the slowest. A rate is along that one way, and counts no time in any minimum but the start. A hop's end may fall further. A single hop may be undone, so these aren't the activation energies of diffusion. Climbing-image nudged elastic bands (NEBs) ran towards the likeliest neighbouring minima. A saddle was sought at each hump, and any that converged was relaxed down both sides, until saddles, or NEBs with no hump, joined the two ends, or a few rounds had run. The lowest hops found are given, with each sort of end in turn. Rates are from harmonic transition-state theory with quantum modes and no thermal expansion, times Skodje and Truhlar's tunnelling factor for a parabolic barrier. A prefactor is one saddle's rate divided by exp(−barrier/kT), so it includes the zero-point energy, which the barrier leaves out. Every method's rate has r²SCAN's prefactor, in which any other mode within 15 cm⁻¹ of zero counts as 15. The modes are the whole cell's, at the lower cutoff. Structures and charges are r²SCAN's. In, Ga and Zn count as bonded to O within 2.65, 2.35 and 2.5 Å, and to H within 2.45, 2.2 and 2.25. A bond to O is broken or made if it passes that by 0.15 Å on both sides. Coordinates are in Å from the O, the vacant site, the H or the middle of two H.", "film's_making": "The film is modelled by 7 cubic, periodic and stoichiometric cells of 162 atoms, with no surface and no hydrogen of their own. A learned potential cooled each from a melt, at 10 K/ps from 1,900 to 700 K, at no pressure. 1 more of this film's cells was dropped for beginning to crystallise. r²SCAN relaxed the cells to zero pressure, though a cube keeps a shear stress of about 1 GPa, and aged them: it put a vacancy (neutral, and +2) or a proton at each O, or a hydride beside each metal atom, relaxed, undid that and relaxed again, and kept any form that was over 0.04 eV lower with no O–O or metal–metal bond. A wider search can still find lower ones. A sputtered or ALD film isn't made so, and its structure may differ.", "known_errors": "At 34 sites r²SCAN's search was repeated with twice the effort and another seed. Of their 50 lowest barriers, 37 stayed within 0.05 eV. The rest moved by a median of 24%, and three several-fold, mostly as the defect began in another form. At the full cutoff and with opposite finite differences, 12 hops' r²SCAN prefactors moved by 0.08 of a decade (root mean square; 20%), but the harmonic approximation itself wasn't tested. Converged again in cells eight times as large, in r²SCAN at the lower cutoff, 61 barriers moved by 0.10 eV (root mean square; 12% of their mean), and most where the defect rearranges the film widely. Nine more had saddles whose filled level lay over r²SCAN's conduction edge or within 0.3 eV of it, and at least four of those ionised. Even with their electrons kept at the defect, the nine fell by 25% on average (17% in HSE06 at those structures), and two by over 75%. At the same structures, 31 r²SCAN barriers differed in VASP by 0.05 eV (root mean square; 6%). Against the RPA at the same structures, 36 barriers of defects with H were on average 12% lower in r²SCAN, and 7 to 8% in HSE06 and DD-PBE0, while HISS's scattered by 12%. For 24 of bare vacancies, the root mean square difference was 5% in HSE06 and DD-PBE0, 10% in r²SCAN and 14% in HISS. ", "lab_check": "We found no measurement of single hops in a film, or of H⁻'s, so only H⁺'s long-range diffusion was tested. For H⁺ in crystalline In₂O₃, HSE06's diffusivity at 450 °C was 6 times the measured one, within our bar of 30 times, but its activation energy was 44% (0.21 eV) too high, which misses our bar of 25%. In amorphous InGaZnO₄, HSE06's diffusivity (a geometric mean of eight cells) was off from four measured ones by a factor of 12 (from the logarithms' root mean square), within the bar of 30, being about 12 times too low at 100 °C and 19 times too high at 400. Its activation energy was 54% (0.44 eV) over the slope through those four, which misses the bar of 25%, and the other methods' were 46 to 68% over. The search was widened after the first comparison, in which HSE06 had a factor of 14 and 61%. The four are from one study, by way of a later paper's figure, of films rich in H whose ratio we took to be 1:1:1, and don't lie on one line: deuterium's slope up to 200 °C is 0.89 eV, and H's from 300 °C is 1.29. In crystalline ZnO, where we set no bar as measured slopes disagree, HSE06's diffusivity at 300 °C was about 85 times two measured ones, which traps may lower. Models of films' anneals and transistors' drift that were built on like calculations have missed their tests against measurements.", "cell": {"atoms": "In30 Ga6 Zn36 O90", "side_Å": 12.66, "film's_density_g/cm³": 6.14}, "site": "cell 1, site 137, an O that was chosen at random, apart from its cell's others", "charges": [{"charge": "+1", "start": {"hydrogen_is": "a hydroxyl", "hydrogen": [{"nearest_O_Å": 0.991, "next_O_Å": 1.71, "between_those_O_Å": 2.68, "nearest_O's_metals": "Zn at 1.94 Å (4 O), Zn at 2.22 Å (5 O), In at 2.26 Å (6 O)", "Bader_charge_e": 0.6}]}, "search": "16 relaxations at neighbouring places, 29 NEBs and 32 saddles", "hops": [{"hop": "the proton moves to another O", "saddles_on_the_way": 2, "at_the_highest": "H turns on its O", "H_moves_Å": [3.04], "film's_change": {"furthest_move": "O by 0.46 Å", "bonds_broken": "2 In–O"}, "saddle": {"its_unstable_mode_moves_most": "H", "hydrogen": [{"nearest_O_Å": 0.963, "next_O_Å": 2.58, "between_those_O_Å": 2.92, "nearest_O's_metals": "Zn at 1.91 Å (4 O), In at 2.22 Å (6 O)", "Bader_charge_e": 0.56}], "atoms_within_3.5_Å_of_the_moving_H_xyz": "H 0.00 0.00 0.00; O 0.08 0.92 0.29; Zn -1.31 0.33 -1.79; Zn 1.17 0.89 1.85; O 2.38 -0.43 -0.90; O -0.09 -2.64 0.26; O 0.41 0.08 -2.67; In 2.03 -1.94 0.56; O 1.50 -0.91 2.32; Zn 1.84 1.18 -1.98; In -0.67 2.94 -0.26; O -2.32 -1.31 -1.45; O -2.60 -0.96 1.34; O -2.26 1.86 -1.05; Ga -1.49 -2.42 1.47; Zn 1.70 -1.47 -2.52; O 1.35 2.94 -1.30", "imaginary_wavenumber_cm⁻¹": 480}, "end": {"hydrogen_is": "a hydroxyl", "hydrogen": [{"nearest_O_Å": 1.008, "next_O_Å": 1.66, "between_those_O_Å": 2.65, "nearest_O's_metals": "In at 2.21 Å (5 O), In at 2.34 Å (6 O), In at 2.35 Å (6 O)", "Bader_charge_e": 0.6}]}, "end_over_the_start_eV": {"r²SCAN": 0.16, "HSE06": 0.15, "DD-PBE0": 0.15, "HISS": 0.15, "HSE06, relaxed": 0.15}, "barrier_eV": {"r²SCAN": 0.4, "HSE06": 0.41, "DD-PBE0": 0.41, "HISS": 0.36, "HSE06, relaxed": 0.43}, "barrier's_range_across_methods": {"eV": 0.07, "percent_of_their_mean": 18}, "zero-point_change_eV": -0.03, "rates": {"100 °C": {"prefactor_THz": 18.0, "log10_of_the_rate_per_second": {"r²SCAN": 7.8, "HSE06": 7.7, "DD-PBE0": 7.7, "HISS": 8.3, "HSE06, relaxed": 7.4}, "range_in_decades": 1.0, "H's_rate_over_D's": 1.5}, "250 °C": {"prefactor_THz": 17.0, "log10_of_the_rate_per_second": {"r²SCAN": 9.3, "HSE06": 9.2, "DD-PBE0": 9.3, "HISS": 9.7, "HSE06, relaxed": 9.0}, "range_in_decades": 0.7, "H's_rate_over_D's": 1.4}, "400 °C": {"prefactor_THz": 17.0, "log10_of_the_rate_per_second": {"r²SCAN": 10.2, "HSE06": 10.1, "DD-PBE0": 10.2, "HISS": 10.5, "HSE06, relaxed": 10.0}, "range_in_decades": 0.5, "H's_rate_over_D's": 1.3}}}, {"hop": "the proton moves to another O", "saddles_on_the_way": 1, "H_moves_Å": [2.42], "film's_change": {"furthest_move": "Zn by 1.30 Å", "move_over_0.5_Å": "1 Zn", "bonds_broken": "3 Zn–O", "bonds_made": "1 Zn–O"}, "saddle": {"its_unstable_mode_moves_most": "H", "hydrogen": [{"nearest_O_Å": 1.188, "next_O_Å": 1.28, "between_those_O_Å": 2.46, "nearest_O's_metals": "Zn at 1.98 Å (4 O), Zn at 2.07 Å (5 O), In at 2.19 Å (6 O), Zn at 2.46 Å (5 O)", "Bader_charge_e": 0.59}], "atoms_within_3.5_Å_of_the_moving_H_xyz": "H 0.00 0.00 0.00; O 0.18 -0.35 -1.12; O -0.42 0.47 1.12; Zn -2.00 -0.12 -0.02; Zn 1.75 0.78 -0.68; O 2.15 -0.80 0.47; Zn 1.45 -1.98 -1.11; O 1.17 2.52 -0.06; In -1.02 2.56 0.84; Zn 0.52 0.48 2.84; O -2.34 0.35 -2.04; In -0.42 0.39 -3.10; O -2.88 1.59 0.35; O -2.77 -1.85 -0.06; In 1.58 -2.30 1.85", "imaginary_wavenumber_cm⁻¹": 977}, "end": {"hydrogen_is": "a hydroxyl", "hydrogen": [{"nearest_O_Å": 0.967, "next_O_Å": 2.22, "between_those_O_Å": 2.78, "nearest_O's_metals": "Zn at 1.96 Å (5 O), Zn at 2.10 Å (5 O), In at 2.18 Å (6 O)", "Bader_charge_e": 0.57}]}, "end_over_the_start_eV": {"r²SCAN": 0.49, "HSE06": 0.5, "DD-PBE0": 0.5, "HISS": 0.51, "HSE06, relaxed": 0.52}, "barrier_eV": {"r²SCAN": 0.99, "HSE06": 0.99, "DD-PBE0": 0.99, "HISS": 1.05, "HSE06, relaxed": 1.01}, "barrier's_range_across_methods": {"eV": 0.07, "percent_of_their_mean": 6}, "zero-point_change_eV": -0.13, "rates": {"100 °C": {"prefactor_THz": 1200.0, "log10_of_the_rate_per_second": {"r²SCAN": 1.7, "HSE06": 1.8, "DD-PBE0": 1.6, "HISS": 0.9, "HSE06, relaxed": 1.5}, "range_in_decades": 0.9, "H's_rate_over_D's": 5.0}, "250 °C": {"prefactor_THz": 320.0, "log10_of_the_rate_per_second": {"r²SCAN": 5.0, "HSE06": 5.0, "DD-PBE0": 4.9, "HISS": 4.4, "HSE06, relaxed": 4.8}, "range_in_decades": 0.6, "H's_rate_over_D's": 3.0}, "400 °C": {"prefactor_THz": 170.0, "log10_of_the_rate_per_second": {"r²SCAN": 6.8, "HSE06": 6.9, "DD-PBE0": 6.8, "HISS": 6.4, "HSE06, relaxed": 6.7}, "range_in_decades": 0.5, "H's_rate_over_D's": 2.4}}}, {"hop": "the proton moves to another O", "saddles_on_the_way": 3, "H_moves_Å": [2.41], "film's_change": {"furthest_move": "Zn by 1.35 Å", "move_over_0.5_Å": "3 Zn and 4 O", "bonds_broken": "3 In–O, 1 Ga–O and 4 Zn–O", "bonds_made": "1 In–O, 1 Ga–O and 4 Zn–O"}, "saddle": {"its_unstable_mode_moves_most": "H", "hydrogen": [{"nearest_O_Å": 1.17, "next_O_Å": 1.33, "between_those_O_Å": 2.49, "nearest_O's_metals": "Zn at 1.94 Å (4 O), Zn at 2.02 Å (4 O), In at 2.21 Å (6 O)", "Bader_charge_e": 0.6}], "atoms_within_3.5_Å_of_the_moving_H_xyz": "H 0.00 0.00 0.00; O 0.87 0.41 0.67; O -1.01 -0.27 -0.82; Zn 1.38 1.52 -0.85; Zn -1.98 -0.77 0.76; O -1.07 2.44 0.21; In -0.22 1.62 2.15; Zn 0.25 -0.43 -2.68; O 0.10 1.49 -2.37; O -1.11 -0.30 2.64; Zn 2.47 -0.47 1.52; In -2.03 1.53 -1.49; O 0.86 -2.15 -1.91; O -1.37 -2.58 0.86; Zn 2.63 -1.46 -1.34; O 2.59 -2.15 0.46; In 0.16 -3.39 -0.40; O 3.13 0.48 -1.33", "imaginary_wavenumber_cm⁻¹": 917}, "end": {"hydrogen_is": "a hydroxyl", "hydrogen": [{"nearest_O_Å": 0.969, "next_O_Å": 2.48, "between_those_O_Å": 2.84, "nearest_O's_metals": "Zn at 1.98 Å (4 O), Zn at 2.06 Å (4 O), In at 2.27 Å (6 O)", "Bader_charge_e": 0.57}]}, "end_over_the_start_eV": {"r²SCAN": 0.6, "HSE06": 0.62, "DD-PBE0": 0.63, "HISS": 0.67, "HSE06, relaxed": 0.65}, "barrier_eV": {"r²SCAN": 1.04, "HSE06": 1.09, "DD-PBE0": 1.11, "HISS": 1.19, "HSE06, relaxed": 1.12}, "barrier's_range_across_methods": {"eV": 0.16, "percent_of_their_mean": 14}, "zero-point_change_eV": -0.14, "rates": {"100 °C": {"prefactor_THz": 3600.0, "log10_of_the_rate_per_second": {"r²SCAN": 1.6, "HSE06": 0.8, "DD-PBE0": 0.6, "HISS": -0.6, "HSE06, relaxed": 0.5}, "range_in_decades": 2.1, "H's_rate_over_D's": 4.7}, "250 °C": {"prefactor_THz": 1000.0, "log10_of_the_rate_per_second": {"r²SCAN": 5.0, "HSE06": 4.5, "DD-PBE0": 4.4, "HISS": 3.5, "HSE06, relaxed": 4.2}, "range_in_decades": 1.5, "H's_rate_over_D's": 2.9}, "400 °C": {"prefactor_THz": 540.0, "log10_of_the_rate_per_second": {"r²SCAN": 7.0, "HSE06": 6.6, "DD-PBE0": 6.5, "HISS": 5.8, "HSE06, relaxed": 6.4}, "range_in_decades": 1.2, "H's_rate_over_D's": 2.3}}}], "notes": ["The search also has a saddle that r²SCAN converged from a structure to which HSE06 had carried a higher one."]}, {"charge": "−1", "start": {"hydrogen_is": "H on metal", "hydrogen": [{"nearest_O_Å": 2.334, "its_metals": "In at 1.86 Å (5 O), Zn at 1.87 Å (4 O)", "Bader_charge_e": -0.45}]}, "search": "22 relaxations at neighbouring places, 15 NEBs and 20 saddles", "ionising": "It can give electrons to the conduction band, as it becomes a hydroxyl. In r²SCAN the lowest such way found has its top 0.67 eV over the start. That is only an upper bound, and has no rate, since the band lies well over its true edge at this k-point.", "hops": [{"hop": "H moves among the metals", "saddles_on_the_way": 1, "H_moves_Å": [2.6], "film's_change": {"furthest_move": "Ga by 0.60 Å", "move_over_0.5_Å": "1 Ga and 1 O"}, "saddle": {"its_unstable_mode_moves_most": "H", "hydrogen": [{"nearest_O_Å": 2.296, "its_metals": "Ga at 2.01 Å (4 O), In at 2.03 Å (5 O), Zn at 2.08 Å (4 O)", "Bader_charge_e": -0.47}], "atoms_within_3.5_Å_of_the_moving_H_xyz": "H 0.00 0.00 0.00; Ga -1.25 -1.31 0.87; In 1.86 -0.81 0.02; Zn -0.79 1.18 -1.52; O 0.02 -2.29 -0.21; O 0.46 2.30 -0.50; O 1.74 0.31 1.86; O -2.47 0.09 0.89; Zn 1.20 2.03 1.21; O -2.07 -0.30 -1.85; O 2.63 0.61 -1.38; O -0.45 -1.89 2.44; In -1.05 -2.14 -2.03; Zn 0.35 -0.22 3.11; O 0.56 1.15 -3.08", "imaginary_wavenumber_cm⁻¹": 158}, "end": {"hydrogen_is": "H on metal", "hydrogen": [{"nearest_O_Å": 2.313, "its_metals": "Ga at 1.70 Å (4 O), Zn at 1.87 Å (4 O), Zn at 2.12 Å (4 O)", "Bader_charge_e": -0.46}]}, "end_over_the_start_eV": {"r²SCAN": -0.07, "HSE06": 0.03, "DD-PBE0": 0.04, "HISS": 0.16, "HSE06, relaxed": -0.03}, "barrier_eV": {"r²SCAN": 0.25, "HSE06": 0.32, "DD-PBE0": 0.32, "HISS": 0.44, "HSE06, relaxed": 0.31}, "barrier's_range_across_methods": {"eV": 0.19, "percent_of_their_mean": 57}, "zero-point_change_eV": -0.07, "rates": {"100 °C": {"prefactor_THz": 48.0, "log10_of_the_rate_per_second": {"r²SCAN": 10.3, "HSE06": 9.4, "DD-PBE0": 9.4, "HISS": 7.8, "HSE06, relaxed": 9.5}, "range_in_decades": 2.5, "H's_rate_over_D's": 1.3}, "250 °C": {"prefactor_THz": 34.0, "log10_of_the_rate_per_second": {"r²SCAN": 11.1, "HSE06": 10.5, "DD-PBE0": 10.4, "HISS": 9.3, "HSE06, relaxed": 10.5}, "range_in_decades": 1.8, "H's_rate_over_D's": 1.2}, "400 °C": {"prefactor_THz": 29.0, "log10_of_the_rate_per_second": {"r²SCAN": 11.6, "HSE06": 11.1, "DD-PBE0": 11.1, "HISS": 10.2, "HSE06, relaxed": 11.1}, "range_in_decades": 1.4, "H's_rate_over_D's": 1.2}}}, {"hop": "H moves among the metals", "saddles_on_the_way": 2, "at_the_highest": "a rearrangement on the way", "H_moves_Å": [1.61], "film's_change": {"furthest_move": "O by 1.56 Å", "move_over_0.5_Å": "3 O", "bonds_broken": "2 In–O and 4 Zn–O", "bonds_made": "1 In–O and 7 Zn–O"}, "saddle": {"its_unstable_mode_moves_most": "O", "hydrogen": [{"nearest_O_Å": 2.279, "its_metals": "Zn at 1.73 Å (3 O), In at 1.78 Å (5 O)", "Bader_charge_e": -0.4}], "moving_O's_metals": "Zn at 1.90 Å (4 O), Zn at 1.92 Å (4 O), Zn at 2.14 Å (5 O), Zn at 2.38 Å (5 O), In at 2.52 Å (5 O)", "atoms_within_3.5_Å_of_the_moving_O_xyz": "O 0.00 0.00 0.00; Zn 1.88 -0.26 -0.03; Zn -0.58 0.73 -1.68; Zn -1.29 0.40 1.66; Zn 0.35 2.32 0.39; H -1.57 -1.81 -0.74; In -0.68 -2.32 0.71; O 1.92 -1.00 1.74; O 0.15 1.70 2.22; O -2.78 0.44 0.45; O 2.36 1.70 -0.09; O -1.16 2.53 -1.04; O -1.03 -1.31 2.53; O -1.95 -0.34 -2.44; Zn -0.98 -2.04 -2.34; O 0.89 1.16 -2.91; O 2.68 -1.17 -1.57; Zn 1.67 0.63 2.83", "imaginary_wavenumber_cm⁻¹": 112}, "end": {"hydrogen_is": "H on metal", "hydrogen": [{"nearest_O_Å": 2.271, "its_metals": "Zn at 1.71 Å (3 O), In at 1.78 Å (4 O)", "Bader_charge_e": -0.38}]}, "end_over_the_start_eV": {"r²SCAN": 0.18, "HSE06": 0.2, "DD-PBE0": 0.2, "HISS": 0.17, "HSE06, relaxed": 0.2}, "barrier_eV": {"r²SCAN": 0.37, "HSE06": 0.42, "DD-PBE0": 0.42, "HISS": 0.45, "HSE06, relaxed": 0.42}, "barrier's_range_across_methods": {"eV": 0.08, "percent_of_their_mean": 20}, "zero-point_change_eV": 0.0, "rates": {"100 °C": {"prefactor_THz": 2.9, "log10_of_the_rate_per_second": {"r²SCAN": 7.5, "HSE06": 6.8, "DD-PBE0": 6.8, "HISS": 6.3, "HSE06, relaxed": 6.8}, "range_in_decades": 1.1, "H's_rate_over_D's": 0.8}, "250 °C": {"prefactor_THz": 3.3, "log10_of_the_rate_per_second": {"r²SCAN": 9.0, "HSE06": 8.5, "DD-PBE0": 8.5, "HISS": 8.2, "HSE06, relaxed": 8.5}, "range_in_decades": 0.8, "H's_rate_over_D's": 0.9}, "400 °C": {"prefactor_THz": 3.5, "log10_of_the_rate_per_second": {"r²SCAN": 9.8, "HSE06": 9.4, "DD-PBE0": 9.4, "HISS": 9.2, "HSE06, relaxed": 9.4}, "range_in_decades": 0.6, "H's_rate_over_D's": 0.9}}}]}], "note_on_the_runs": "A run of rough relaxations has up to four, with the time of all and the steps of the longest.", "run_times": ["rough r²SCAN relaxations of a search, in our DFT code, 10 runs (163 atoms): 149 to 414 s each on 8 vCPUs (AMD EPYC).", "rough r²SCAN bands, with their saddles and descents, in our DFT code, 44 runs (163 atoms): 104 to 2,036 s each on 8 vCPUs (AMD EPYC).", "r²SCAN saddle search and single point, in our DFT code, 7 runs (163 atoms): 204 to 464 s each on 8 vCPUs (AMD EPYC).", "HSE06 saddle search and single point, in our DFT code, 5 runs (163 atoms): 28 to 65 s each on one H200.", "a rough r²SCAN saddle and its descents, in our DFT code (163 atoms): 375 s on 4 vCPUs (AMD EPYC).", "single points in HSE06, DD-PBE0, HISS, with the search for lower states, in our DFT code, 8 runs (163 atoms): 43 to 62 s each on one H200.", "r²SCAN relaxation and single point, in our DFT code, 5 runs (163 atoms): 223 to 322 s each on 8 vCPUs (AMD EPYC, Intel Xeon).", "HSE06 relaxation and single point, in our DFT code, 4 runs (163 atoms): 23 to 29 s each on one H200.", "the whole cell's rough r²SCAN force constants, by finite differences, in our DFT code, 6 runs (163 atoms): 188 to 230 s each on one H200.", "single points in HSE06, DD-PBE0, HISS, with the search for lower states, in our DFT code, 2 runs (163 atoms): 37 s each on one H100.", "HSE06 saddle search and single point, in our DFT code (163 atoms): 29 s on one H100.", "HSE06 relaxation and single point, in our DFT code (163 atoms): 23 s on one H100.", "the whole cell's rough r²SCAN force constants, by finite differences, in our DFT code, 2 runs (163 atoms): 174 to 186 s each on one H100.", "single points in r²SCAN, HSE06, DD-PBE0, HISS, with the search for lower states, in our DFT code, 2 runs (163 atoms): 39 to 51 s each on one H100."]}